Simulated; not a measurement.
{"material": "amorphous As₃₀Ge₁₈Te₅₂", "nominal_atomic_percent": {"As": 30.0, "Ge": 18.0, "Te": 52.0}, "how_its_cells_were_made": "A learned potential (a NEP) cooled 6 melts of about 100 atoms (starting temperature 1200 K) at 0.7 K/ps, under 0.3 GPa, and another, PET-MAD, annealed them. VASP, in r²SCAN+rVV10 without spin, then relaxed each glass's atoms and volume at 0 K. The melts were cooled under a load, which was chosen to bring six trial glasses near their measured densities. So fast a quench leaves more disorder than a real glass has, and the composition may really crystallise or unmix.", "cell": "Number 3 of 6. One cell's values scatter about the glass's.", "atoms_in_the_cell": {"As": 30, "Ge": 18, "Te": 52}, "structure": {"method": "A learned potential's quench, last relaxed in r²SCAN+rVV10 by our DFT code.", "cubic_cell_side_angstrom": 14.71, "positions_angstrom": {"As": [[8.76, 12.01, 3.28], [3.18, 0.21, 12.79], [1.22, 1.51, 11.86], [6.58, 9.45, 10.52], [9.65, 4.61, 8.79], [8.32, 14.64, 14.64], [1.69, 0.76, 5.64], [9.74, 7.21, 14.51], [2.61, 8.52, 14.1], [11.78, 7.59, 9.61], [13.63, 13.03, 7.54], [2.73, 5.03, 11.91], [11.57, 7.4, 12.89], [11.08, 2.89, 12.05], [7.73, 8.25, 13.56], [10.38, 9.7, 6.58], [2.79, 9.72, 11.89], [3.7, 3.12, 10.63], [10.55, 9.0, 11.28], [5.46, 2.44, 7.51], [12.74, 8.92, 1.65], [1.38, 3.49, 13.37], [4.83, 2.05, 12.59], [11.61, 8.4, 4.85], [13.25, 8.97, 13.94], [9.88, 6.98, 8.18], [3.37, 11.94, 1.06], [13.99, 0.62, 5.04], [2.87, 4.26, 5.15], [8.34, 7.82, 11.19]], "Ge": [[7.24, 0.65, 4.83], [14.44, 13.79, 3.19], [4.27, 7.36, 4.88], [10.47, 1.07, 10.41], [6.43, 12.6, 2.64], [9.63, 13.35, 7.33], [2.07, 12.77, 9.92], [0.61, 3.44, 2.17], [0.55, 11.38, 6.59], [11.19, 6.34, 6.17], [12.05, 3.91, 8.72], [14.17, 13.07, 14.46], [3.73, 8.41, 8.74], [7.17, 9.86, 5.97], [5.36, 3.87, 5.48], [9.64, 5.61, 2.53], [12.29, 9.46, 8.1], [10.34, 9.04, 1.31]], "Te": [[5.9, 14.47, 0.92], [8.15, 13.44, 12.24], [7.07, 12.2, 7.4], [14.38, 8.91, 6.64], [6.3, 6.06, 13.95], [1.34, 11.97, 4.18], [13.42, 5.24, 6.97], [8.09, 2.52, 14.31], [0.5, 14.62, 8.97], [13.22, 2.68, 3.7], [12.79, 11.55, 9.52], [3.39, 6.43, 2.54], [0.8, 8.57, 10.53], [13.63, 0.65, 13.0], [1.88, 2.89, 7.19], [2.62, 2.05, 3.5], [1.23, 5.85, 9.91], [4.97, 11.05, 13.83], [6.67, 2.79, 3.47], [8.03, 1.86, 7.16], [5.34, 10.23, 1.87], [9.32, 4.73, 11.38], [4.84, 7.56, 11.23], [9.44, 14.55, 3.61], [0.99, 11.75, 12.09], [10.36, 2.72, 1.3], [9.75, 4.53, 5.01], [12.37, 13.03, 1.88], [13.21, 4.02, 11.03], [6.45, 8.28, 8.1], [9.25, 8.25, 3.57], [11.03, 13.82, 12.13], [7.9, 0.59, 9.88], [11.16, 11.91, 5.54], [12.69, 6.24, 2.07], [6.65, 6.04, 2.03], [2.89, 11.41, 7.84], [9.13, 11.45, 9.2], [0.76, 5.83, 3.63], [4.3, 13.88, 10.64], [4.57, 9.97, 4.95], [0.4, 7.09, 14.05], [12.16, 4.22, 14.66], [1.42, 10.2, 0.98], [1.32, 14.46, 1.21], [6.6, 6.22, 5.39], [11.74, 1.36, 8.1], [5.27, 13.57, 4.8], [2.75, 6.63, 6.86], [5.58, 4.36, 9.28], [9.29, 11.4, 0.75], [3.69, 3.26, 14.62]]}}, "density": {"method": "The volume that VASP's r²SCAN+rVV10 gave after the learned potential's quench.", "known_error": "It was about 4% under the measured density in 32 chalcogenide glasses and films.", "g_per_cm3": 5.32}, "thermal_conductivity": {"method": "Calculated by the harmonic theory of Allen and Feldman, in r²SCAN+rVV10 without spin, by our plane-wave PAW DFT code. That relaxed the cell's atoms again at its volume, to 0.003 eV/Å, and found its force constants by perturbation theory, at 300 eV and Γ. They were interpolated to 4×4×4 wavevectors. The long-ranged forces of the Born charges are left out in this cell, and the levels there are smeared by 0.05 eV. A mode's diffusivity sums its couplings to the others by the heat flux, and we gave that sum's delta function a Gaussian's standard deviation of 0.32 meV, which is four spacings of the lower half of the modes. The modes have Bose–Einstein statistics, and the structure is frozen at every temperature. Anharmonicity, the long free paths of sound waves, any electrons' heat and a film's interfaces are left out.", "known_error": "It usually reads low, and it failed its check on changes. For about 35 chalcogenide glasses and films at room temperature, it gave a median of about 0.75 of the measured value, and 0.6 to 1.15 for eight in ten. Most bulk selenides read about 0.7, as did Ge₂Sb₂Te₅, the best-measured film, while one laboratory's films and two Te-rich glasses mostly read high. It followed the changes among bulk Ge–Ga–Se glasses, but among like tellurides it did worse than assuming none. Other temperatures are unchecked, and many such glasses soften or crystallise below 600 K.", "at_300_k_w_per_m_k": 0.136, "along_x_y_and_z_at_300_k_w_per_m_k": [0.13, 0.123, 0.155], "by_temperature_w_per_m_k": {"100 K": 0.127, "150 K": 0.132, "200 K": 0.134, "250 K": 0.135, "300 K": 0.136, "400 K": 0.137, "500 K": 0.137, "600 K": 0.137}, "notes_on_the_results": {"cautions": ["Its response to a field was very uneven, or off by over 10% by the program's estimate, so it was run again without the field."]}}, "run_times": ["r²SCAN+rVV10 relaxation, perturbation theory with a field and Allen–Feldman sums in our DFT code (100 atoms): 1,210 s on 16 vCPUs (AMD EPYC).", "r²SCAN+rVV10 relaxation, perturbation theory and Allen–Feldman sums in our DFT code (100 atoms): 994 s on 16 vCPUs (AMD EPYC)."]}